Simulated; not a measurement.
{"formula": "CeRu3Si2", "space_group": "P6/mmm", "property": "Bader charges", "method": {"name": "r²SCAN, with Bader's analysis of the density", "program": "our DFT code", "known_error": "In our tests on over 100 crystals, our DFT code's and VASP's mean charges of an element differed by 0.01 e in the median, and by about 0.3 e at most, in perchlorates, where our DFT code's match a calculation with all the electrons."}, "notes": ["A Bader charge is not an oxidation state: in a salt it's usually smaller, and in an alloy it also counts how the atoms share the space.", "Our own script averages the atoms' charges, and gives any maximum of the density on a bond between two like atoms of a non-metal or metalloid to those atoms.", "Electrons between the atoms, as in an electride, count as an atom's unless the density has a maximum there.", "The remaining notes are on the crystal's structure and ground state.", "r²SCAN leaves the 4f electron of trivalent Ce at the Fermi level, which can make an insulator a metal. A partly filled 4f shell has several states in r²SCAN, and a calculation can end in one that is up to 0.1 eV per atom above the lowest.", "r²SCAN can give a metal moments that are too large, or that the real one lacks, and can choose the wrong order."], "caution": "The crystal's structure or ground state is in some doubt; see the notes after the results.", "values": {"mean_charges_e": {"Ce": 1.58, "Ru": -0.86, "Si": 0.51}, "mean_basin_volumes_Å3": {"Ce": 19.6, "Ru": 18.4, "Si": 11.4}}, "structure": {"cell": {"a": 5.696, "c": 3.469}, "sites": [["Ce", "1a", 0, 0, 0], ["Ru", "3g", 0.5, 0, 0.5], ["Si", "2c", "1/3", "2/3", 0]], "relaxed_in": "r²SCAN", "starting_structure": "a calculated one from the Materials Project"}, "ground_state": {"method": "r²SCAN", "program": "our DFT code", "energy_above_hull_meV_per_atom": 93, "magnetic_order": "ferromagnetic", "kind_of_order_is_decided_in_this_method": false}, "notes_on_the_results": {"notes": ["The remaining notes are on the crystal's structure and ground state.", "The magnetic order is undecided, since the lowest states are too close to rank with confidence."]}, "run_times": {"this_property": ["Our DFT code, r²SCAN single point with Bader charges (6 atoms, 1,600 k-points, spin-polarised): 2.0 min on 4 vCPUs (AMD EPYC)."]}}